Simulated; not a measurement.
{"formula": "C4H9NO3", "space_group": "P2_12_12_1", "property": "effective masses", "method": {"name": "r²SCAN+rVV10 without spin–orbit coupling or phonons, as the bare bands' conductivity masses, averaged over each edge's carriers at 300 K", "program": "The DFT code and BoltzTraP2 26.3.1"}, "notes": ["A carrier's mass is the harmonic mean over directions.", "The distance to the next band is the least at one k-point, among the states within 0.1 eV of the edge.", "Values are capped at 50 mₑ. A heavier mass is only rough, and the interpolation's noise can make it far too light.", "Coordinates of k are in the reciprocal axes of the conventional cell.", "The remaining notes are on the crystal's structure and ground state.", "In a crystal of molecules, the gap in r²SCAN+rVV10 was typically 35 to 45% narrower than by G₀W₀ in our tests."], "values": {"electron_mass_mₑ": 12, "electron_masses_by_direction_mₑ": {"along c": 8.6, "along a": 12, "along b": 21}, "electron_density_of_states_mass_mₑ": 16, "effective_density_of_conduction_states_at_300_K_per_cm3": 1.7e+21, "conduction_bottom_at": "near k = (0.21, 0.04, 0.39)", "distance_to_the_next_conduction_band_eV": 0.0, "hole_mass_mₑ": 10, "hole_masses_by_direction_mₑ": {"along a": 5.0, "along b": 11, "along c": "over 50"}, "hole_density_of_states_mass_mₑ": 19, "effective_density_of_valence_states_at_300_K_per_cm3": 2.1e+21, "valence_top_at": "near k = (0.32, 0.36, 0.05)", "distance_to_the_next_valence_band_eV": 0.0}, "structure": {"cell": {"a": 5.376, "b": 9.114, "c": 11.298}, "sites": [["C", "4a", 0.1175, 0.1371, 0.2499], ["C", "4a", 0.1318, 0.5494, 0.4874], ["C", "4a", 0.1628, 0.6266, 0.2703], ["C", "4a", 0.2267, 0.6619, 0.3991], ["H", "4a", 0.0168, 0.2641, 0.7097], ["H", "4a", 0.0691, 0.0322, 0.0225], ["H", "4a", 0.0705, 0.3329, 0.9063], ["H", "4a", 0.1518, 0.7705, 0.421], ["H", "4a", 0.1649, 0.5898, 0.5771], ["H", "4a", 0.2181, 0.3641, 0.4034], ["H", "4a", 0.2252, 0.8386, 0.2043], ["H", "4a", 0.2297, 0.3003, 0.6048], ["H", "4a", 0.2277, 0.5169, 0.2478], ["O", "4a", 0.2018, 0.2632, 0.276], ["O", "4a", 0.2481, 0.026, 0.2342], ["O", "4a", 0.2615, 0.413, 0.478], ["N", "4a", 0.208, 0.2673, 0.6921]], "relaxed_in": "r²SCAN+rVV10", "starting_structure": "a measured one from the Crystallography Open Database"}, "ground_state": {"method": "r²SCAN+rVV10", "program": "dft", "energy_above_hull_meV_per_atom": 117, "magnetic_order": "none"}, "notes_on_the_results": {"notes": ["Holes, whose edge lies at a point near k = (0.32, 0.36, 0.05): 5.01 mₑ along a, 11.0 along b and 160 along c, with a harmonic mean of 10.1. Their density-of-states mass, with all bands and valleys, is 19.1 mₑ. At the edge's own wavevector, the next band lies 0.02 eV lower. Among the states within 0.1 eV of the edge, that vertical distance falls to zero."], "on_the_method": {"known_error": "We have no test on crystals of molecules or on bands as narrow as its electrons' and holes', whose masses depend strongly on the functional, and whose real carriers often hop as small polarons."}}, "run_times": {"this_property": ["r²SCAN+rVV10 single point with band energies, 6 runs (68 atoms, 24 k-points): from 12 s (bands at 2 k-points) to 1.9 min (bands at 320 k-points) on 16 vCPUs (AMD EPYC), summing to 5.6 min.", "BoltzTraP2, band interpolation and Boltzmann transport (68 atoms, 12 bands, 272 irreducible k-points): 4 s on 4 vCPUs (AMD EPYC).", "Together these used 90 vCPU-minutes."]}}